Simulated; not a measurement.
{"formula": "BeBrCl", "space_group": "Ima2", "property": "refractive index and optical absorption", "method": {"name": "r²SCAN+rVV10 by independent particles, moved to HSE06's gap, without excitons, local fields, phonons or spin–orbit coupling", "program": "dft", "known_error": "In our tests on 54 crystals with direct gaps over 1.2 eV, it missed the refractive index measured below the gap by 3% on average, while Abbe numbers were about a quarter too high, and absorption near the edge was often only half the measured."}, "notes": ["Local fields would lower the index and the absorption most for light polarised perpendicular to its chains.", "The onsets rest on HSE06's gap, which is too narrow in such halides, and leave out excitons, which lower a real edge and so take back part of that error. In our tests on five, that gap lay from 1.5 eV under the measured edge of absorption to 0.3 above it.", "The remaining notes are on the crystal's structure and ground state.", "The gap of a halide in r²SCAN+rVV10 is typically 25 to 35% too narrow, by our tests."], "values": {"refractive_index_at_long_wavelengths": 1.73, "electronic_permittivity": 2.98, "refractive_index_at_589_nm": 1.75, "refractive_index_at_589_nm_by_polarisation": {"along a": 1.78, "along b": 1.73, "along c": 1.73}, "birefringence_at_long_wavelengths": 0.049, "birefringence_at_589_nm": 0.052, "abbe_number": 49, "onset_of_direct_absorption_at_1_per_μm_eV": 7.24, "onset_above_band_gap_eV": 0.2, "onset_of_direct_absorption_at_10_per_μm_eV": 7.73, "direct_absorption_at_589_nm_per_μm": 0, "efficiency_of_an_ideal_solar_cell_0.5_μm_thick_by_direct_absorption_percent": 0.0}, "structure": {"cell": {"a": 5.357, "b": 5.405, "c": 10.016}, "sites": [["Be", "4a", 0, 0, 0], ["Br", "4b", 0.25, 0.2305, 0.1202], ["Cl", "4b", 0.25, 0.6956, 0.3909]], "relaxed_in": "r²SCAN+rVV10", "starting_structure": "a calculated one from the Open Quantum Materials Database"}, "ground_state": {"method": "r²SCAN+rVV10", "program": "dft", "energy_above_hull_meV_per_atom": 10, "magnetic_order": "none"}, "notes_on_the_results": {"notes": ["Every transition is moved up by 0.71 eV, which makes the least direct gap 7.07 eV, as in HSE06. The band gap in HSE06 is 7.04 eV, and without phonons nothing is absorbed between the two.", "The transition across r²SCAN+rVV10's least direct gap, at Γ, is allowed: its Kane energy 2|p|²/m is 1.22 eV, as a mean over polarisations (0.00 along a, 3.6 along b and 0.00 along c).", "Some polarisation reaches 1 per μm at 7.10 eV, and at 7.52 eV all of them do, a spread of 0.42 eV. By axis, it is first reached at 7.52 eV along a, 7.10 eV along b and 7.29 eV along c.", "Up to 14 eV, the mean ε₂, smoothed by 0.1 eV, has a peak of 6.9 at 10.5 eV."]}, "run_times": {"this_property": ["HSE06 single point with band energies (6 atoms, 32 k-points, bands at 3 k-points): 8 s on 16 vCPUs (AMD EPYC).", "r²SCAN+rVV10 single point with independent-particle optics (6 atoms, 128 k-points, 46 bands, k·p interpolation between the k-points): 36 s on 4 vCPUs (AMD EPYC).", "r²SCAN+rVV10 single point with independent-particle optics (6 atoms, 128 k-points, 1 k-point for the optics, 18 empty bands): 24 s on 4 vCPUs (AMD EPYC).", "Together these used 6.1 vCPU-minutes."]}}